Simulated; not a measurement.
{"material": "A free film of α (corundum, R-3c) Al2O3 with (10-10) faces, 12 layers of cations thick, at its crystal's own lattice, with 9 × (H2O taken up) on each face of the cell", "series": ["A free film of α (corundum, R-3c) Al2O3 with (10-10) faces, 12 layers of cations thick, at its crystal's own lattice, with both faces ended alike. What changes is the ending.", "A free film of α (corundum, R-3c) Al2O3 with (10-10) faces, 12 layers of cations thick, at its crystal's own lattice, with n × (H2O taken up) on each face of the cell. What changes is the number n."], "method": "Plane-wave PAW DFT in VASP 6.6.1, with static nuclei and a 600 eV cutoff, on a neutral periodic film of Al48O90H36 with 14 Å of vacuum and a dipole correction. It was cut from the crystal's r²SCAN+rVV10 structure (indexed on a cell of 4.750, 4.750 and 12.963 Å at 90.0°, 90.0° and 120.0°), with a face of 4.750 × 12.963 Å at 90.0°. Energies are on a 2×1 k-mesh that is shifted off Γ. There is no vibrational energy, substrate or electrode. The learned potential PET-MAD, with an electrostatic term of ours, relaxed 1349 arrangements of a face on 3 cuts of the crystal, with the inside held, and then 96 whole films. With its steps, r²SCAN+rVV10 relaxed 11 structures, and this is the lowest that keeps the phase. The others ended +0.05, +0.11, +0.11, +0.19, +0.56, +0.56, +0.57, +0.57, +0.58 and +0.71 eV from it. No larger cell was searched, and no other phase unless the film fell into it. Every atom was free, with no symmetry. The other functionals' values are single points on that structure and on its crystal's. By our own marks, a film keeps its phase if at most a twentieth of its middle layers' bonds break, as few are new, and as vectors they lie within 0.35 Å of the crystal's on average. A bond that moves by over 1.2 Å counts as broken.", "known_errors": ["r²SCAN+rVV10's adsorption energies of water, with no vibrations, against 10 heats measured on oxides' powders: 39% off on average (our mark is 25%), and 10 are too large in size; the changes between them are 59% off (mark 50%), and 26 of 33 go the right way. This missed our marks.", "r²SCAN+rVV10's adsorption energies of water and ammonia, with no vibrations, against 6 from thermal desorption off single faces of TiO2 and MgO: 24% off on average (our mark is 25%), and 5 are too large in size; the changes between them are 40% off (mark 50%), and 6 of 6 go the right way. This met our marks.", "r²SCAN+rVV10's surface energies with water, against 7 measured on powders: 62% off on average (our mark is 25%), and 0 are too large in size; the changes between them are 92% off (mark 50%), and 13 of 17 go the right way. This missed our marks.", "The crystals' ionisation energies in HSE06, one-shot or self-consistent, against 9 from photoemission on oxides and GaN: 7% off on average (our mark is 10%), and 3 are too large in size; the changes between them are 71% off (mark 50%), and 24 of 27 go the right way. This missed our marks.", "A search with twice the effort, from another seed, found a lower form, by over 0.02 J/m², in 3 of 34 films with an ending or moved ions that keep their phase. The largest gain was 0.09 J/m², or 8% of their mean surface energy.", "The records give the forms so found, but a film with no such start may have missed as much.", "With hydrogen on the faces, the levels depend on which of several nearly tied arrangements is lowest. In 33 of our first 94 watered films with several forms, those within 0.1 eV of each other differed by over 0.5 eV in the vacuum's step, and by up to 1.9 eV, or 30% of an ionisation energy.", "In PBEsol, Quantum ESPRESSO's energies for each area differ from VASP's by 1.1% on average, in 82 of our bare films.", "On average over the 27 of our bare Al2O3 films that had both, one-shot HSE06 differs from self-consistent HSE06 by 0.2% in the energy for each area, +0.06 eV (+0.8%) in the ionisation energy and -0.01 eV (-0.2%) in the gap."], "doubts": ["It was cut through a plane of cations, which left at least one face grooved or stepped, with its outer plane only partly filled. Its layers here are equal groups of cations in order of their heights as cut, and one may span two planes.", "Some of these results are doubtful; see the notes after them."], "thickness_at_the_crystal's_density_nm": 1.65, "r²SCAN+rVV10_phase": "Of the 144 bonds that its middle has as cut, it has broken 0, and it has made 0 new. As vectors they lie 0.01 Å from the crystal's. The coordination there is 5.8. So it keeps its phase.", "energies": {"about": "The film's energy over that of its crystal and the gases, for the area of its two faces, so it's their mean. The cell takes up 18 H2O, as free molecules at 0 K.", "surface_energy_J_per_m2": {"r²SCAN+rVV10": -0.931, "r²SCAN": -0.868, "PBEsol": -0.988, "LDA": -1.643}, "the_compound's_usual_phase": "α (corundum, R-3c)", "the_film's_energy_over_that_phase's_crystal_and_the_gases_meV_per_cation": {"r²SCAN+rVV10": -149.0, "r²SCAN": -139.1, "PBEsol": -158.1, "LDA": -263.0}, "coverage": "14.62 × (H2O taken up) per nm²", "energy_of_the_change_from_the_bare_film_eV": {"for": "each (H2O taken up)", "r²SCAN+rVV10": -1.533, "r²SCAN": -1.396, "PBEsol": -1.402, "LDA": -1.81, "methods_agree_on_the_sign": "yes"}}, "r²SCAN+rVV10_stress": {"about": "The film's stress beyond its crystal's, as the mean of its two faces. It's positive where a face would shrink, and x is along the cell's first axis.", "surface_stress_N_per_m": {"xx": 0.39, "yy": -3.34, "xy": -0.02}}, "levels_eV": {"the_top's_vacuum_over_the_bottom's": {"r²SCAN+rVV10": 0.01, "r²SCAN": 0.01, "PBEsol": 0.01, "LDA": 0.01}}, "r²SCAN+rVV10_structure": {"about": "Coordinations are Hoppe's effective ones, with their weighted bond lengths. An anion's charge is Bader's, with its hydrogens'. A face's anions are those down to 1.2 Å under its outer layer of cations.", "space_group_within_0.05_A": "P-1", "its_cut_leaves_two_like_faces": true, "the_crystal": {"coordination": 5.8, "bond_A": 1.899, "bader_charge_e": 2.52, "anions": ["6 O on 4 cations at 1.91 Å, -1.68 e"]}, "layers_of_cations_from_the_top": {"coordination": [5.8, 5.6, 5.8, 5.8, 5.8, 5.8, 5.8, 5.8, 5.8, 5.8, 5.6, 5.7], "bond_A": [1.893, 1.883, 1.897, 1.899, 1.899, 1.898, 1.898, 1.899, 1.899, 1.897, 1.883, 1.892], "bader_charge_e": [2.52, 2.52, 2.52, 2.52, 2.52, 2.52, 2.52, 2.52, 2.52, 2.52, 2.52, 2.52]}, "each_face's_anions_and_any_foreign_ones_inside": {"top": ["1 O on 3 cations at 1.84 Å, -1.64 e", "3 O on 4 cations at 1.92 Å, -1.67 e", "3 OH on 1 cation at 1.84 Å, -0.79 e", "4 OH on 2 cations at 1.87 Å, -0.85 e", "3 OH on 3 cations at 1.96 Å, -0.87 e", "3 OH2 on 0 cations, -0.02 e", "1 OH2 on 1 cation at 1.86 Å, -0.07 e"], "bottom": ["1 O on 3 cations at 1.84 Å, -1.64 e", "3 O on 4 cations at 1.92 Å, -1.67 e", "3 OH on 1 cation at 1.84 Å, -0.79 e", "4 OH on 2 cations at 1.87 Å, -0.85 e", "3 OH on 3 cations at 1.96 Å, -0.87 e", "3 OH2 on 0 cations, -0.02 e", "1 OH2 on 1 cation at 1.86 Å, -0.07 e"]}, "cell_A": [[4.75, 0.0, 0.0], [0.0, 12.963, 0.0], [0.0, 0.0, 39.0]], "fractional_positions": {"H": "0.5574 0.8892 0.8208; 0.5393 0.1829 0.8125; 0.8900 0.2820 0.7824; 0.5029 0.8983 0.7815; 0.2219 0.2697 0.7794; 0.5993 0.1601 0.7734; 0.6813 0.7552 0.7685; 0.7411 0.0221 0.7665; 0.1436 0.9119 0.7408; 0.1432 0.3858 0.7340; 0.7942 0.6234 0.7321; 0.0546 0.0793 0.7319; 0.9108 0.2503 0.7298; 0.0432 0.7479 0.7281; 0.9733 0.5129 0.7170; 0.5236 0.4127 0.6951; 0.4415 0.2496 0.6940; 0.4324 0.5775 0.6934; 0.5683 0.7559 0.3065; 0.5593 0.0839 0.3059; 0.4774 0.9208 0.3049; 0.0274 0.8206 0.2829; 0.9576 0.5855 0.2717; 0.0892 0.0831 0.2702; 0.9461 0.2541 0.2680; 0.2064 0.7101 0.2678; 0.8571 0.9476 0.2659; 0.8571 0.4214 0.2590; 0.2593 0.3112 0.2334; 0.3190 0.5780 0.2314; 0.3993 0.1730 0.2266; 0.7759 0.0636 0.2206; 0.4967 0.4345 0.2184; 0.1080 0.0514 0.2175; 0.4583 0.1500 0.1874; 0.4399 0.4427 0.1792", "O": "0.6533 0.8910 0.7991; 0.5495 0.2172 0.7907; 0.0565 0.3052 0.7700; 0.7062 0.0756 0.7497; 0.6793 0.7280 0.7455; 0.3476 0.9086 0.7437; 0.1931 0.0885 0.7134; 0.8506 0.5772 0.7123; 0.1636 0.4214 0.7121; 0.8043 0.9096 0.7108; 0.1631 0.7478 0.7076; 0.8405 0.2483 0.7063; 0.3485 0.9148 0.6786; 0.6889 0.7458 0.6760; 0.6545 0.4182 0.6758; 0.3120 0.2484 0.6745; 0.6605 0.0807 0.6738; 0.3324 0.5852 0.6718; 0.8544 0.2478 0.6437; 0.1499 0.7507 0.6435; 0.1980 0.0825 0.6409; 0.8009 0.5848 0.6401; 0.1481 0.4170 0.6385; 0.8465 0.9164 0.6373; 0.3427 0.5841 0.6084; 0.6557 0.0830 0.6082; 0.3075 0.9167 0.6055; 0.6926 0.4169 0.6052; 0.3500 0.2497 0.6027; 0.6529 0.7509 0.6022; 0.1538 0.4168 0.5734; 0.8479 0.9169 0.5729; 0.8082 0.2501 0.5704; 0.1934 0.7501 0.5702; 0.1545 0.0835 0.5674; 0.8453 0.5834 0.5674; 0.3478 0.2501 0.5380; 0.6528 0.7501 0.5378; 0.3057 0.5832 0.5351; 0.6945 0.0835 0.5351; 0.6535 0.4166 0.5323; 0.3473 0.9170 0.5322; 0.8471 0.5834 0.5028; 0.1536 0.0835 0.5028; 0.1939 0.4166 0.5000; 0.8068 0.9169 0.4998; 0.8471 0.2500 0.4971; 0.1536 0.7501 0.4971; 0.6534 0.4165 0.4677; 0.3471 0.9169 0.4676; 0.3062 0.2500 0.4648; 0.6950 0.7503 0.4647; 0.3480 0.5834 0.4621; 0.6528 0.0834 0.4619; 0.1555 0.7501 0.4325; 0.8462 0.2500 0.4325; 0.8074 0.5834 0.4297; 0.1925 0.0834 0.4295; 0.1528 0.4166 0.4270; 0.8470 0.9167 0.4265; 0.3479 0.5826 0.3977; 0.6508 0.0837 0.3972; 0.3082 0.9166 0.3947; 0.6932 0.4168 0.3944; 0.3450 0.2505 0.3917; 0.6581 0.7493 0.3915; 0.1541 0.4171 0.3625; 0.8527 0.9165 0.3614; 0.1998 0.7486 0.3598; 0.8027 0.2510 0.3590; 0.8508 0.5828 0.3564; 0.1464 0.0856 0.3562; 0.6683 0.7482 0.3281; 0.3402 0.2527 0.3261; 0.6887 0.0850 0.3254; 0.3465 0.9153 0.3241; 0.3118 0.5876 0.3239; 0.6522 0.4186 0.3212; 0.1601 0.0851 0.2936; 0.8377 0.5856 0.2923; 0.1964 0.4238 0.2890; 0.8372 0.9119 0.2878; 0.1502 0.7562 0.2876; 0.8075 0.2449 0.2865; 0.6530 0.4247 0.2562; 0.3215 0.6054 0.2544; 0.2942 0.2577 0.2502; 0.9415 0.0283 0.2300; 0.4482 0.1158 0.2092; 0.3453 0.4411 0.2010", "Al": "0.5221 0.0121 0.7136; 0.5199 0.8126 0.7133; 0.9899 0.3501 0.6774; 0.0039 0.1458 0.6774; 0.0020 0.8578 0.6758; 0.9859 0.6520 0.6751; 0.4997 0.9803 0.6417; 0.4956 0.4818 0.6399; 0.5106 0.1819 0.6398; 0.4979 0.6884 0.6396; 0.0022 0.3143 0.6060; 0.0030 0.0189 0.6057; 0.9957 0.5181 0.6054; 0.0004 0.8160 0.6053; 0.5009 0.3514 0.5703; 0.5013 0.1480 0.5702; 0.5005 0.8528 0.5702; 0.4988 0.6485 0.5700; 0.0003 0.4813 0.5352; 0.0009 0.1854 0.5352; 0.0005 0.9818 0.5351; 0.9993 0.6853 0.5351; 0.5005 0.5184 0.5000; 0.5004 0.3148 0.5000; 0.5003 0.0188 0.4999; 0.5002 0.8151 0.4999; 0.0014 0.6482 0.4648; 0.0002 0.3517 0.4648; 0.9998 0.1481 0.4647; 0.0004 0.8522 0.4647; 0.5020 0.6850 0.4299; 0.5003 0.4807 0.4297; 0.4993 0.1855 0.4297; 0.4999 0.9820 0.4296; 0.0005 0.5175 0.3946; 0.0051 0.8154 0.3945; 0.9977 0.3146 0.3942; 0.9986 0.0192 0.3939; 0.5028 0.6451 0.3603; 0.4902 0.1516 0.3601; 0.5053 0.8516 0.3601; 0.5010 0.3532 0.3582; 0.0148 0.6814 0.3248; 0.9987 0.4756 0.3241; 0.0111 0.9833 0.3226; 0.9968 0.1877 0.3225; 0.4808 0.5208 0.2866; 0.4785 0.3212 0.2863"}}, "notes_on_the_results": {"doubts": ["The bare film that its change counts from lies on another cut of the crystal, so that change includes rearranging the film from one cut to the other.", "Some of its molecules are on no cation, and can turn at little cost, so its levels and the vacuum's step are those of just one of many nearly tied arrangements."]}, "run_times": ["a crystal's r²SCAN+rVV10 relaxation in VASP, with steps from PET-MAD (10 atoms): 409 s on 8 vCPUs (AMD EPYC).", "a search of the faces with the learned potential PET-MAD, 10 runs (120 to 174 atoms): 308 to 1,569 s each on 16 vCPUs (AMD EPYC, Intel Xeon).", "a film's r²SCAN+rVV10 relaxation in VASP, with steps from PET-MAD, 25 runs (120 to 174 atoms): 812 to 3,151 s each on 32 vCPUs (AMD EPYC, Intel Xeon).", "relaxations with the learned potential PET-MAD, 6 runs (120 to 174 atoms): 42 to 99 s each on 8 vCPUs (AMD EPYC, Intel Xeon).", "a film's single points in VASP, in r²SCAN+rVV10, r²SCAN, PBEsol and the LDA, with Bader's charges by critic2, 2 runs (120 to 174 atoms): 1,621 to 3,750 s each on 32 vCPUs (AMD EPYC).", "a crystal's single points in VASP, in r²SCAN+rVV10, r²SCAN, PBEsol and the LDA, with Bader's charges by critic2, 2 runs (10 atoms): 185 to 321 s each on 8 vCPUs (AMD EPYC).", "a molecule's r²SCAN+rVV10 relaxation in VASP, and its single points in the other functionals (3 atoms): 457 s on 16 vCPUs (AMD EPYC).", "a crystal's one-shot HSE06 single point in VASP, after one in r²SCAN+rVV10 (10 atoms): 212 s on 8 vCPUs (AMD EPYC).", "a crystal's one-shot HSE06 single point in VASP, after one in r²SCAN+rVV10 (10 atoms): 375 s on 16 vCPUs (AMD EPYC)."]}